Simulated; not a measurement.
{"formula": "Nb2Te3", "space_group": "P2_1/m", "property": "Bader charges", "method": {"name": "r²SCAN, with Bader's analysis of the density", "program": "our DFT code", "known_error": "In our tests on over 100 crystals, our DFT code's and VASP's mean charges of an element differed by 0.01 e in the median, and by about 0.3 e at most, in perchlorates, where our DFT code's match a calculation with all the electrons."}, "notes": ["Sites are numbered by element in the order of the structure's list, and are given only where an element's atoms differ by 0.05 e or more.", "A Bader charge is not an oxidation state: in a salt it's usually smaller, and in an alloy it also counts how the atoms share the space.", "Our own script averages the atoms' charges, and gives any maximum of the density on a bond between two like atoms of a non-metal or metalloid to those atoms.", "Electrons between the atoms, as in an electride, count as an atom's unless the density has a maximum there.", "The values leave out spin–orbit coupling."], "values": {"mean_charges_e": {"Nb": 1.07, "Te": -0.71}, "charges_of_unlike_sites_e": {"Nb1": 1.11, "Nb2": 1.03, "Te1": -0.69, "Te2": -0.63, "Te3": -0.81}, "mean_basin_volumes_Å3": {"Nb": 16.4, "Te": 31.2}}, "structure": {"cell": {"a": 7.167, "b": 3.686, "c": 9.93, "beta": 105.69}, "sites": [["Nb", "2e", 0.1144, 0.25, 0.1332], ["Nb", "2e", 0.3287, 0.25, 0.4975], ["Te", "2e", 0.5241, 0.25, 0.2948], ["Te", "2e", 0.7283, 0.25, 0.0127], ["Te", "2e", 0.9668, 0.25, 0.6591]], "relaxed_in": "r²SCAN", "starting_structure": "a calculated one from the Alexandria database"}, "ground_state": {"method": "r²SCAN", "program": "our DFT code", "energy_above_hull_meV_per_atom": 32, "magnetic_order": "none"}, "run_times": {"this_property": ["Our DFT code, r²SCAN single point with Bader charges (10 atoms, 336 k-points): 16 s on 16 vCPUs (AMD EPYC)."]}}